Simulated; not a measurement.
{"formula": "MoS2", "space_group": "P6_3/mmc", "property": "orbital make-up of the electronic states", "method": {"name": "r²SCAN+rVV10, with Löwdin's projections of the states", "program": "our DFT code", "known_error": "In our tests on 61 crystals, our DFT code and VASP agreed within 0.05 eV on a centre and 1 point on a share nine times in ten, but another choice of orbitals often changes a share by 10 to 60% of itself, and typically moves a centre by 0.1 eV, or by 0.3 for an early metal's d and 0.7 for a metal's p."}, "notes": ["Our DFT code projects the states on free atoms' orbitals, made orthogonal by Löwdin's method, and our own script averages over energy, so counts and shares are approximate.", "A shell's centre is the mean energy of the middle 80% of its filled states, over all its element's atoms, and its marks are the means around their 10% and 90% points. Its count includes its share of the bonds, so a formally empty shell has one too.", "Energies are from the valence-band top, and states are counted down to −17 eV. A shell may have gaps between its marks, so its centre is a mean and needn't be a level. Weight in a distant band can pull a mark far out, and the centre too.", "The shares of the highest filled and the lowest empty state are means over any states that are degenerate with them. Those within 0.3 eV can differ, since a flatter band nearby can outweigh that state.", "The rest of the states lies in shells that aren't named, such as most elements' outer s, or in no orbital, as between the atoms. Most metals' empty p shells aren't projected on, so their neighbours' counts and shares take in part of that weight.", "The remaining notes are on the crystal's structure and ground state.", "A crystal with this formula and space group has been made, but this one began from another, predicted structure, and needn't have the same arrangement of atoms.", "The gap in r²SCAN+rVV10 is typically 20 to 30% too narrow, by our tests."], "structure": {"cell": {"a": 3.171, "c": 13.567}, "sites": [["Mo", "2c", "1/3", "2/3", 0.25], ["S", "4e", 0, 0, 0.1353]], "relaxed_in": "r²SCAN+rVV10", "starting_structure": "a calculated one from the Alexandria database"}, "values": {"filled_shells": {"Mo 4d": {"electrons_per_atom": 5.1, "centre_eV": -3.45, "lower_mark_eV": null, "upper_mark_eV": -0.9}, "S 3p": {"electrons_per_atom": 4.3, "centre_eV": -3.66, "lower_mark_eV": -5.9, "upper_mark_eV": -1.5}}, "shares_within_0.3_eV_of_the_valence_band_top_percent": {"Mo 4d": 60, "S 3p": 35, "the rest": 5}, "shares_within_0.3_eV_of_the_conduction_band_bottom_percent": {"Mo 4d": 64, "S 3p": 29, "the rest": 7}, "shares_of_the_highest_filled_state_percent": {"Mo 4d": 60, "S 3p": 35, "the rest": 4}, "shares_of_the_lowest_empty_state_percent": {"Mo 4d": 80, "S 3p": 13, "the rest": 7}}, "ground_state": {"method": "r²SCAN+rVV10", "program": "our DFT code", "energy_above_hull_meV_per_atom": 24, "magnetic_order": "none"}, "notes_on_the_results": {"notes": ["Part of Mo 4d lies far down, among the s bands, which pull its lower mark down to −8.7 eV, so that isn't given as a value.", "The remaining notes are on the crystal's structure and ground state.", "The crystal lies 24 meV per atom above another structure of this formula, a measured one (COD 1531960) in space group P6_3/mmc too but with its atoms arranged differently."]}, "run_times": {"this_property": ["Our DFT code, r²SCAN+rVV10 single point with density of states (6 atoms, 243 k-points, 1,600-point k-mesh for the density of states): 5 s on 16 vCPUs (AMD EPYC)."]}}